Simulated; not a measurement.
{"formula": "Ti2Fe2Zn", "space_group": "Immm", "property": "orbital make-up of the electronic states", "method": {"name": "r²SCAN, with Löwdin's projections of the states", "program": "our DFT code", "known_error": "In our tests on 61 crystals, our DFT code and VASP agreed within 0.05 eV on a centre and 1 point on a share nine times in ten, but another choice of orbitals often changes a share by 10 to 60% of itself, and typically moves a centre by 0.1 eV, or by 0.3 for an early metal's d and 0.7 for a metal's p."}, "notes": ["Our DFT code projects the states on free atoms' orbitals, made orthogonal by Löwdin's method, and our own script averages over energy, so counts and shares are approximate.", "A shell's centre is the mean energy of the middle 80% of its filled states, over all its element's atoms, and its marks are the means around their 10% and 90% points. Its count includes its share of the bonds, so a formally empty shell has one too.", "In our tests against measurement (in arXiv:1505.05245 and arXiv:2007.11150), r²SCAN put the d states of Zn and Cd 1.6 to 3.2 eV too high.", "Energies are from the Fermi level, and states are counted down to −12 eV, or −17 for Ti 3d and Zn 3d. A shell may have gaps between its marks, so its centre is a mean and needn't be a level. Weight in a distant band can pull a mark far out, and the centre too.", "Densities of states are of both spins, and are converged to about 5%, except beside narrow peaks and in dips. Those at the Fermi level are averaged over about 0.1 eV, so beside a steep edge they take in its tail.", "The rest of the states lies in shells that aren't named, such as most elements' outer s, or in no orbital, as between the atoms. Most metals' empty p shells aren't projected on, so their neighbours' counts and shares take in part of that weight.", "The remaining notes are on the crystal's structure and ground state.", "r²SCAN puts the magnetic metals Cr, Fe and Co too low in energy beside many of their compounds, so one that has been made can seem unstable, most of all where that element is among its competing phases.", "r²SCAN can give a metal moments that are too large, or that the real one lacks, and can choose the wrong order."], "values": {"filled_shells": {"Ti 3d": {"electrons_per_atom": 3.0, "centre_eV": -1.71, "lower_mark_eV": -3.9, "upper_mark_eV": -0.3}, "Fe 3d": {"electrons_per_atom": 6.9, "centre_eV": -2.18, "lower_mark_eV": -3.6, "upper_mark_eV": -0.7}, "Zn 3d": {"electrons_per_atom": 9.9, "centre_eV": -7.25, "lower_mark_eV": -7.4, "upper_mark_eV": -7.1}}, "states_at_the_fermi_level_per_eV_per_atom": 0.81, "mean_states_per_eV_per_atom_in_ranges_from_the_fermi_level": {"−1.5 to 0 eV": 1.01, "−0.3 to 0 eV": 0.85, "0 to 0.3 eV": 0.74, "0 to 1.5 eV": 0.88}, "shares_at_the_fermi_level_percent": {"Ti 3d": 44, "Fe 3d": 34, "the rest": 21}, "states_at_the_fermi_level_per_eV_per_atom_of_its_element": {"Ti 3d": 0.89, "Fe 3d": 0.69, "Zn 3d": 0.016}}, "structure": {"cell": {"a": 4.031, "b": 5.023, "c": 7.055}, "sites": [["Ti", "4i", 0, 0, 0.2972], ["Fe", "4g", 0, 0.2817, 0], ["Zn", "2b", 0, 0.5, 0.5]], "relaxed_in": "r²SCAN", "starting_structure": "a guess, made by putting other elements into a structure that a learned potential had relaxed, and scaling its cell"}, "ground_state": {"method": "r²SCAN", "program": "our DFT code", "energy_above_hull_meV_per_atom": 243, "magnetic_order": "ferrimagnetic"}, "notes_on_the_results": {"notes": ["Within 1.5 eV of the Fermi level the density of states, per eV and atom and averaged over about 0.1 eV, is highest (1.38) at the lower end of that range. Within 1.5 eV of the Fermi level it is lowest (0.65) at +0.50 eV."]}, "run_times": {"this_property": ["Our DFT code, r²SCAN single point with density of states (5 atoms, 11×11×11 k-mesh, 21×21×21 k-mesh for the density of states, spin-polarised): 39 s on 16 vCPUs (AMD EPYC)."]}}